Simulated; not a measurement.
{"formula": "Na2FeTeO6", "space_group": "R3", "property": "refractive index and optical absorption", "method": {"name": "r²SCAN+U by independent particles, moved to HSE06's gap, without excitons, local fields, phonons or spin–orbit coupling", "program": "dft", "known_error": "We have no test on magnets, and in our tests on 54 other crystals with direct gaps over 1.2 eV, it missed the refractive index measured below the gap by 3% on average."}, "notes": ["HSE06 can hold up moments and open a false gap in a compound that is really a metal, as many with one d electron or a mixed valence are.", "The onsets share the error of HSE06's gap. In our tests on 44 magnetic insulators of 3d metals, HSE06 missed the measured gap, mostly an edge of absorption, by 0.7 eV on average, and was usually too wide.", "Coordinates of k are in the reciprocal axes of the conventional cell.", "The remaining notes are on the crystal's structure and ground state.", "In our tests on oxides, the gap in r²SCAN with a U missed measured ones by 0.5 eV on average, and was about as often too wide as too narrow.", "r²SCAN+U can choose the wrong magnetic order, or give one to a crystal that really has none."], "caution": "Some of these results are doubtful; see the notes after them.", "values": {"refractive_index_at_long_wavelengths": 2.14, "electronic_permittivity": 4.59, "refractive_index_at_589_nm": 1.99, "refractive_index_at_589_nm_by_polarisation": {"across c": 2.03, "along c": 2.02}, "birefringence_at_long_wavelengths": 0.449, "birefringence_at_589_nm": 0.996, "abbe_number": null, "onset_of_direct_absorption_at_1_per_μm_eV": 1.67, "onset_above_band_gap_eV": 0.12, "onset_of_direct_absorption_at_10_per_μm_eV": 1.73, "direct_absorption_at_589_nm_per_μm": 5.8, "efficiency_of_an_ideal_solar_cell_0.5_μm_thick_by_direct_absorption_percent": 19.9}, "structure": {"cell": {"a": 5.182, "c": 15.808}, "sites": [["Na", "3a", 0, 0, 0], ["Na", "3a", 0, 0, 0.2803], ["Fe", "3a", 0, 0, 0.4772], ["Te", "3a", 0, 0, 0.8002], ["O", "9b", 0.0041, 0.3894, 0.0683], ["O", "9b", 0.0573, 0.712, 0.5402]], "relaxed_in": "r²SCAN+U (U = 2.5 eV on Fe)", "starting_structure": "a calculated one, made by putting other elements into a structure from the Materials Project or the Crystallography Open Database and relaxing it with the learned potential PET-OMat"}, "ground_state": {"method": "r²SCAN+U", "program": "dft", "energy_above_hull_meV_per_atom": 16, "magnetic_order": "ferromagnetic", "kind_of_order_is_decided_in_this_method": false}, "notes_on_the_results": {"notes": ["Every transition is moved up by 1.09 eV, which makes the least direct gap 1.67 eV, as in HSE06. The band gap in HSE06 is 1.55 eV, and without phonons nothing is absorbed between the two.", "The transition across r²SCAN+U's least direct gap, at the zone-boundary point k = (0, 0.5, 1), is weak: its Kane energy 2|p|²/m is 0.11 eV, as a mean over polarisations (0.17 across c and 0.00 along c). No transition at that point up to 3.0 eV higher has a mean Kane energy of 1 eV. But absorption is strong just above that gap, so the transition across the least direct gap doesn't describe the edge.", "Some polarisation reaches 1 per μm at 1.67 eV, but from 2.22 to 2.61 eV none does, and only at 2.79 eV do they all. By axis, it is first reached at 1.67 eV across c and 2.75 eV along c. In between, the strongest absorption falls back to 0.00 per μm, at 2.34 eV.", "Up to 9 eV, the mean ε₂, smoothed by 0.1 eV, has 6 peaks, of which the lowest in energy and the most prominent are 2.5 at 1.8 eV, 5.1 at 2.9 eV, 4.0 at 5.1 eV and 2.7 at 7.3 eV.", "Light of 589 nm lies above the direct gap, so the index there is the real part of a complex one, which we haven't tested and which can change fast with the wavelength. The mean index rises by 0.3695 from 656 to 486 nm, for an Abbe number of 2.7, which doesn't count, since the crystal absorbs at or near those wavelengths.", "The mean indices, the absorption, its onsets and the efficiency are from n and k averaged over the three principal polarisations, whose permittivities are the eigenvalues of the complex tensor. The electronic permittivity is the mean of those eigenvalues in the static limit, and so needn't be the mean index squared. At 589 nm the three polarisations have indices of 1.45, 2.09 and 2.44, and coefficients 4πk/λ of 0.99, 0.73 and 16 per μm. The calculated state has less symmetry than the space group, so the principal polarisations aren't those that the space group singles out, and this spectrum is that of one domain. A figure across c is from ε averaged over that plane. The onsets that are given for single polarisations are for linear ones, which needn't be these. Where the polarisations differ much, a real film or powder can be far from their mean, depending on its grains' size and orientation.", "Sunlight (AM1.5G) offers 27.3 mA/cm² above the band gap of 1.55 eV, of which a film 500 nm thick on a mirror, with no reflection at its front, absorbs 17.5 by direct transitions. With only the radiative loss of a perfect absorber with that gap, a film's efficiency would be 19.9%. That is as uncertain as the absorption near the edge.", "The shift exceeds the gap that it corrects, so the strength of the absorption near the edge is uncertain. Where that absorption is strong, the index is uncertain too, even at long wavelengths. In a magnet one shift for all transitions is crude, and those within an ion's own shell, which colour many such crystals, are missing. Its magnetic order, with its orbitals, has less symmetry than the given structure, and so adds to any difference between polarisations. Domains, or warmth, would average that part out. If p, d or f levels of Te form a band edge, spin–orbit coupling mixes them, which can brighten a weak or forbidden transition, though not one that parity forbids, and can shrink the spread between polarisations.", "The order of its orbitals, or a slight distortion, splits polarisations that the given structure makes alike, so the spread of the onsets is unsure, and the birefringence may owe something to that order.", "The remaining notes are on the crystal's structure and ground state.", "The magnetic order is undecided, since the lowest states are too close to rank with confidence.", "A distortion to a lower symmetry strains the crystal by up to 2.5% and shifts atoms by up to 0.08 Å, which is averaged out in the structure that is given."]}, "run_times": {"this_property": ["HSE06 single point with band energies (10 atoms, 60 k-points, bands at 6 k-points, spin-polarised): 39 s on 16 vCPUs (Intel Xeon).", "r²SCAN+U single point with independent-particle optics (10 atoms, 336 k-points, 79 bands, k·p interpolation between the k-points, spin-polarised): 2.0 min on 16 vCPUs (Intel Xeon).", "r²SCAN+U single point with independent-particle optics (10 atoms, 336 k-points, 1 k-point for the optics, 19 empty bands, spin-polarised): 1.9 min on 16 vCPUs (Intel Xeon).", "Together these used 73 vCPU-minutes."]}}